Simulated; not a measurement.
{"formula": "Cs2(SeH)I", "space_group": "P2_1/m", "property": "relaxed structure and formation energy", "method": {"name": "r²SCAN+rVV10", "program": "dft"}, "notes": ["A learned potential took the relaxation's first steps, and DFT finished it. No distortion of lower symmetry was looked for, except any that an order of spins or orbitals brings, so the crystal may be unstable against one.", "The values with spin–orbit coupling rest on a further run, with no atom moved. All the others leave it out.", "The hull is built from a list of measured and predicted phases of these elements, in the same method. Most of those were relaxed by a learned potential and then loosely by DFT, which in a few left the potential's cell as it was.", "The formation energy leaves out zero-point energy, which matters with so much hydrogen.", "A label such as Cs1 counts that element's sites, in the structure's order.", "Our list of phases has no other structure of this formula, so none was compared.", "The gap in r²SCAN+rVV10 is typically 20 to 30% too narrow, by our tests."], "caution": "Some of these results are doubtful; see the notes after them.", "structure": {"cell": {"a": 7.754, "b": 6.461, "c": 8.466, "beta": 123.15}, "sites": [["Cs", "2e", 0.2484, 0.25, 0.3609], ["Cs", "2e", 0.2505, 0.25, 0.8847], ["H", "2e", 0.7455, 0.25, 0.7125], ["Se", "2e", 0.7406, 0.25, 0.8843], ["I", "2e", 0.7594, 0.25, 0.3762]], "relaxed_in": "r²SCAN+rVV10", "before_relaxation": {"source": "a calculated one from the Alexandria database", "space_group": "P2_1/m", "cell": {"a": 7.738, "b": 5.651, "c": 10.541, "beta": 96.5}, "sites": [["Cs", "2e", 0.2261, 0.25, 0.3656], ["Cs", "2e", 0.2659, 0.25, 0.8905], ["H", "2e", 0.6454, 0.25, 0.7592], ["Se", "2e", 0.7678, 0.25, 0.8783], ["I", "2e", 0.7278, 0.25, 0.3709]]}}, "values": {"formation_energy_eV_per_atom": -1.246, "energy_above_hull_meV_per_atom": 10, "cohesive_energy_eV_per_atom": 2.86, "band_gap_eV": 3.47, "gap_is_direct": true, "least_direct_gap_eV": 3.47, "density_g_per_cm3": 4.42, "volume_Å3_per_atom": 35.51, "magnetic_order": "none", "formation_energy_with_spin_orbit_eV_per_atom": -1.24, "band_gap_with_spin_orbit_eV": 3.38, "least_direct_gap_with_spin_orbit_eV": 3.38, "dimensions_of_bonding": 3, "is_polar": false, "nearest_neighbours_Å": {"H–Se": 1.48, "H–I": 2.91, "Cs–Se": 3.76}, "neighbours": {"Cs1": "4 Se (1 at 3.80, 2 at 3.87 and 1 at 3.96 Å) and 4 I (1 at 3.86, 1 at 3.89 and 2 at 3.94 Å) [CsSe₄I₄ cube]", "Cs2": "4 Se (2 at 3.76, 1 at 3.80 and 1 at 3.95 Å) and 4 I (1 at 3.86 and 3 at 3.89 Å) [CsSe₄I₄ cube]", "H": "1 Se at 1.48 Å, facing 1 I at 2.91 Å (Se–H···I 179°)", "Se": "1 H at 1.48 Å and 8 Cs at 3.76 to 3.96 Å", "I": "1 H at 2.91 Å (bonded to another atom) and 8 Cs (2 at 3.86, 4 at 3.89 and 2 at 3.94 Å)"}, "lowest_mixture_of_other_formulas": [{"formula": "CsSeH", "space_group": "I4/m", "share_of_atoms": 0.6, "formation_energy_eV_per_atom": -0.891, "structure_is_by_analogy": true}, {"formula": "CsI", "space_group": "Pm-3m", "share_of_atoms": 0.4, "formation_energy_eV_per_atom": -1.802, "structure_is_from": "the Materials Project"}], "energy_above_that_mixture_meV_per_atom": 10}, "notes_on_the_results": {"notes": ["The crystal's relaxation moved far from the starting structure.", "The formation energy is relative to bcc Cs, H₂ molecules, trigonal Se and solid I₂.", "No moments survive from a start with parallel spins.", "The band gap is direct, at Γ."], "on_the_method": {"known_error": "On compounds with a large volume per atom in our tests, it missed measured formation enthalpies by 0.06 eV per atom and volumes by 1.7% on average. Its competing phases and elements may have used any of our builds. Put on one zero, their energies agreed within 0.13 meV per atom in nine of ten, but about one magnetic run in fifty ended in another state."}}, "run_times": {"relaxation_and_ground_state": ["The learned potential PET-MAD, first guess at the structure, which DFT may not use (10 atoms): 15 s on 4 vCPUs (AMD EPYC).", "r²SCAN+rVV10 single point, 2 runs (10 atoms): 11 s (3×3×3 k-mesh) and 12 s (24 k-points, spin-polarised) on 4 vCPUs.", "r²SCAN+rVV10 relaxation, 3 runs (10 atoms): from 7 s (30 k-points, 4 steps) to 29 s (24 k-points, 19 steps) on 16 vCPUs (Intel Xeon), summing to 45 s.", "r²SCAN+rVV10 single point with band energies (10 atoms, 30 k-points, bands at 75 k-points): 8 s on 16 vCPUs (Intel Xeon).", "r²SCAN+rVV10 single point with band energies, 3 runs (10 atoms, 30 k-points): from 7 s (bands at 8 k-points) to 14 s (bands at 11 k-points) on 4 vCPUs, summing to 34 s.", "r²SCAN+rVV10+SOC single point with band energies (10 atoms, 3×3×3 k-mesh, bands at 13 k-points): 16 s on 16 vCPUs (Intel Xeon).", "Together these used 23 vCPU-minutes."]}}